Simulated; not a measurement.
{"formula": "CaMgSi", "space_group": "Pnma", "property": "point defect", "of": {"defect": "La on Ca's site"}, "method": {"name": "r²SCAN supercell at one k-point, searched from several starting structures in PBEsol, corrected for its size, and set against HSE06's band edges", "program": "VASP 6.6.1, with our DFT code for the band edges and the permittivity, and pydefect 0.10.1 for the correction", "known_error": "Twenty donors' levels were 0.15 eV from measured ones on average, but the seven deeper than 0.1 eV were 0.4 off and the worst 1.4; formation energies were 0.5 eV off for Schottky and Frenkel pairs, nearly all in halides, and a like calculation of neutral oxygen vacancies was 0.8 eV off."}, "notes": ["Charges from +1 to −1 were calculated, in a supercell of 48 atoms whose images lie 11.1 Å apart. There, at one mean-value k-point, away from Γ, VASP relaxed eight defect structures with PBEsol, and then, with r²SCAN, the best at each charge that the defect held. A relaxation stops, often at its first step in the second functional, once it is predicted to gain under 4 meV more in the first or 8 meV in the second, and that gain is counted. One that runs out of steps may have up to 50 meV left. The size correction (after Kumagai and Oba) uses a static permittivity of 24 to 28 by axis, from our DFT code's perturbation theory with r²SCAN. That functional gives this crystal a direct gap of only 0.18 eV, so the permittivity is a rough one, from a coarse k-mesh that avoids the points of high symmetry.", "Only the nearest neighbours are listed, so longer bonds may be left out."], "caution": "Some of these results are doubtful; see the notes after them.", "values": {"host_band_gap_eV": 0.29, "stable_charges": [1, 0], "transition_levels": [{"charges": "+1/0", "above_valence_band_eV": 0.28, "below_conduction_band_eV": 0.01, "kind": "shallow donor"}], "formation_energy_with_fermi_level_at_valence_band_top_eV": {"+1": 0.06, "0": 0.34}, "formation_energy_with_fermi_level_in_mid_gap_eV": 0.2, "growth_for_these_energies": {"favours_the_defect": "most", "chemical_potentials_from_elements_at_0_K_eV": {"La": -0.9, "Ca": -0.6}, "in_equilibrium_with": ["elemental Mg", "solid La₂MgSi₂ from the Materials Project"]}}, "structure": {"cell": {"a": 7.473, "b": 4.426, "c": 8.272}, "sites": [["Ca", "4c", 0.0189, 0.25, 0.1811], ["Mg", "4c", 0.1435, 0.25, 0.5639], ["Si", "4c", 0.271, 0.25, 0.8861]], "relaxed_in": "r²SCAN", "starting_structure": "a measured one from the Crystallography Open Database"}, "ground_state": {"method": "r²SCAN", "program": "our DFT code", "energy_above_hull_meV_per_atom": 0, "magnetic_order": "none"}, "notes_on_the_results": {"notes": ["Aligned by the mean electrostatic potential, HSE06's valence-band top lies 0.13 eV below r²SCAN's, and its conduction-band bottom 0.01 eV above r²SCAN's, whose gap is 0.16 eV with the supercell's settings. Unless it is said below, a deep level stays put while those edges move, so its depth changes by that edge's shift.", "The level (+1/0) is shallow: no deeper state of its electron was found by a search that began in PBEsol, and a hydrogen-like model with a calculated band mass of 0.61 free-electron masses binds it by roughly 0.012 eV.", "At a charge of +1, it has 5 Si at 3.07 to 3.18 Å, 6 Mg at 3.31 to 3.55 Å and 2 Ca at 3.76 to 3.79 Å, where Ca had 5 Si at 3.08 to 3.20 Å, 6 Mg at 3.29 to 3.49 Å and 2 Ca at 3.74 Å.", "Where La has a partly filled d or f shell, its levels are less sure, since r²SCAN misplaces such a shell. At a charge of −1 the extra electrons spread widely from each of the search's usual starting structures that settled in PBEsol, whose conduction band lies too low. So four distorted starting structures were relaxed again at a k-point where that band lies 0.28 eV higher. None gave a settled structure with those electrons localised in the gap. A DX centre isn't ruled out.", "The remaining notes are on the crystal's structure and ground state.", "Learned potentials relaxed some other structures of this formula and put them higher, and DFT didn't calculate them, so one may still be lower.", "In r²SCAN, a gap as narrow as this crystal's is often half the real one, or less."]}, "run_times": {"this_property": ["Our DFT code, r²SCAN single point (12 atoms, 45 k-points): 5 s on 4 vCPUs (AMD EPYC).", "Our DFT code, HSE06 single point with band energies, 3 runs (12 atoms, 54 k-points): from 68 s (bands at 2 k-points) to 87 s (bands at 4 k-points) on 16 vCPUs (AMD EPYC), summing to 3.8 min.", "Our DFT code, r²SCAN single point with band energies (12 atoms, 72 k-points, bands at 4 k-points): 8 s on 4 vCPUs (AMD EPYC).", "Our DFT code, r²SCAN DFPT permittivity and Born charges with their ground state (12 atoms, 45 k-points): 84 s on 16 vCPUs (AMD EPYC).", "Our DFT code, r²SCAN DFPT Γ-point phonons with their ground state (12 atoms, 45 k-points): 5.2 min on 16 vCPUs (AMD EPYC).", "pydefect, finite-size charge corrections, 7 runs: 2 to 3 s each on 4 vCPUs, summing to 16 s.", "Its runs, timed or not, include those on the perfect crystal, and any on an element, but not those behind its hull of competing phases."]}}